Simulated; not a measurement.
{"formula": "Ca2BiF", "space_group": "P2_1/c", "property": "point defect", "of": {"defect": "F on Bi's site"}, "method": {"name": "HSE06 supercell at one k-point, with the atoms held where r²SCAN+rVV10 left them after a search in PBEsol, and corrected for its size", "program": "VASP 6.6.1, with our DFT code for the band gap and the permittivities, our DFT code for the step to the valence-band top, and pydefect 0.10.1 for the correction", "known_error": "This sort of defect wasn't checked systematically, but donors' levels deeper than 0.1 eV were 0.3 eV from measured ones on average, and anion vacancies' 0.5 eV. Any check of this hybrid's levels against measurement, here or in the notes, used r²SCAN's step from the supercell's highest filled level to the valence-band top. None was repeated with the hybrid's own step, which is used here. That step is calculated in our DFT code, and is taken to be the same in VASP."}, "notes": ["Charges from +2 to 0 were calculated, in a supercell of 48 atoms whose images lie 9.7 Å apart. There, at one mean-value k-point, away from Γ, VASP relaxed eleven defect structures with PBEsol, and then, with r²SCAN+rVV10, the best at each charge that the defect held. A relaxation stops, often at its first step in the second functional, once it is predicted to gain under 4 meV more in the first or 8 meV in the second, and that gain is counted. One that runs out of steps may have up to 50 meV left. The size correction (after Kumagai and Oba) uses a static permittivity of 13 to 29 by axis.", "Only the nearest neighbours are listed, so longer bonds may be left out.", "The remaining notes are on the crystal's structure and ground state.", "Without spin–orbit coupling, the gap in r²SCAN+rVV10 of a compound of Pb, Bi or Po can be far wider than the real one, as it is in PbTe and Bi₂Te₃.", "With spin–orbit coupling a gap in r²SCAN+rVV10 is usually too narrow, so it needn't be nearer the real one than the gap without."], "caution": "Some of these results are doubtful; see the notes after them.", "values": {"host_band_gap_eV": 1.56, "stable_charges": [2, 1, 0], "further_charges_may_be_stable": true, "transition_levels": [{"charges": "+2/+1", "above_valence_band_eV": 0.65, "below_conduction_band_eV": 0.91}, {"charges": "+1/0", "above_valence_band_eV": 1.21, "below_conduction_band_eV": 0.35}]}, "structure": {"cell": {"a": 9.001, "b": 6.67, "c": 7.064, "beta": 101.91}, "sites": [["Ca", "4e", 0.0428, 0.2398, 0.3807], ["Ca", "4e", 0.3574, 0.5064, 0.2185], ["Bi", "4e", 0.2821, 0.5113, 0.688], ["F", "4e", 0.0993, 0.0449, 0.6561]], "relaxed_in": "r²SCAN+rVV10", "starting_structure": "a calculated one from the Alexandria database"}, "ground_state": {"method": "r²SCAN+rVV10", "program": "our DFT code", "energy_above_hull_meV_per_atom": 18, "magnetic_order": "none"}, "notes_on_the_results": {"notes": ["VASP then ran HSE06 on three of the defect's structures and on the perfect cell, with the atoms held. Those are the states that were stable in r²SCAN or might become so, and the hybrid hasn't tested any other charge. The valence-band top is the perfect cell's highest level, moved by HSE06's own step from its k-point to the true top, and the gap of 1.6 eV is HSE06's by our DFT code. These values leave out spin–orbit coupling, which narrows the ground state's gap by 0.42 eV. The step from the perfect cell's highest filled level to the valence-band top is 0.43 eV, by two HSE06 runs in our DFT code on r²SCAN+rVV10's structures: the perfect supercell at its one k-point, and the crystal's own cell on a k-mesh. Having only one k-point shifts that level, usually downwards through the exact exchange, and counting the step from it cancels that error.", "As the Fermi level rises through the gap, the defect's charge goes from +2 to +1, then 0. (+2/+1) lies 0.65 eV above the valence-band top and 0.91 eV below the conduction-band bottom. (+1/0) lies 1.21 eV above the valence-band top and 0.35 eV below the conduction-band bottom. No negative state was found to be stable in the gap.", "Counting from the valence-band top, the study from r²SCAN+rVV10's energies, in the same gap, has (+2/+1) at 0.56 eV; (+1/0) at 1.22 eV.", "At a charge of +2, it has 3 Ca at 2.28 to 2.32 Å and 3 F at 2.69 to 3.31 Å, where Bi had 8 Ca at 3.18 to 3.67 Å and 3 F at 3.50 to 3.82 Å (of which 5 Ca are now 4.14 to 4.81 Å away), and lies 1.5 Å off the site. At a charge of +1, with one unpaired electron and 38% of the atoms' spin on three Ca and one Bi, it has 3 Ca at 2.23 to 2.28 Å and 3 F at 2.64 to 3.29 Å, where Bi had 8 Ca at 3.18 to 3.67 Å and 3 F at 3.50 to 3.82 Å (of which 5 Ca are now 4.14 to 4.83 Å away), and lies 1.7 Å off the site. At a charge of 0, it has 3 Ca at 2.19 to 2.25 Å and 3 F at 2.61 to 3.27 Å, where Bi had 8 Ca at 3.18 to 3.67 Å and 3 F at 3.50 to 3.82 Å (of which 5 Ca are now 4.11 to 4.85 Å away), and lies 1.8 Å off the site.", "No run was made at a negative charge, since the search stops where PBEsol shows no level of the defect's own for more electrons, so such a state isn't ruled out."]}, "run_times": {"this_property": ["Our DFT code, r²SCAN single point (16 atoms, 24 k-points): 14 s on 4 vCPUs (AMD EPYC).", "Our DFT code, r²SCAN single point (16 atoms, 90 k-points): 11 s on 16 vCPUs (AMD EPYC).", "Our DFT code, r²SCAN single point with band energies (16 atoms, 24 k-points, bands at 74 k-points): 17 s on 16 vCPUs (AMD EPYC).", "Our DFT code, r²SCAN single point with band energies, 3 runs (16 atoms): from 17 s (24 k-points, bands at 10 k-points) to 24 s (24 k-points, bands at 22 k-points) on 4 vCPUs (AMD EPYC), summing to 62 s.", "Our DFT code, HSE06 single point with band energies (16 atoms, 40 k-points, bands at 2 k-points): 2.1 min on 32 vCPUs (AMD EPYC).", "Our DFT code, r²SCAN DFPT Γ-point phonons, permittivity and Born charges with their ground state (16 atoms, 36 k-points, 100-point k-mesh for the density and further k-points of its own for the field's response): 2.0 min on 16 vCPUs (AMD EPYC).", "pydefect, finite-size charge corrections, 10 runs: 2 to 3 s each on 4 vCPUs (AMD EPYC), summing to 23 s.", "Our DFT code, HSE06 single point of the perfect supercell for the step to the valence-band top (48 atoms, 1 k-point): 32 s on 16 vCPUs (Intel Xeon).", "Our DFT code, HSE06 single point with band edges for the step to the valence-band top (16 atoms, 48 k-points): 61 s on 16 vCPUs (Intel Xeon).", "Its runs, timed or not, include those on the perfect crystal, and the semilocal search for the defect's structures."]}}